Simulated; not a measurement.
{"formula": "Y3PdAg2In3", "space_group": "P-62m", "property": "optical response and colour of a metal", "method": {"name": "r²SCAN", "program": "dft", "known_error": "In our tests on 21 metals, its reflectance near 633 nm missed the measured one by 4 percentage points in the median, but by 19 to 28 in copper, TiN and AuAl₂, and in an earlier test by 38 in VN."}, "notes": ["The spectrum is that of independent particles, without local fields or spin–orbit coupling. The free electrons' damping isn't calculated, but taken as 0.1 eV. The transitions between bands are smeared by 0.1 eV, and their lifetimes, which would smooth peaks and dips, are left out.", "A reflectance is a flat surface's at normal incidence, and the colour is that of its mirror reflection in daylight. They and ε are means over polarisations. The film is free-standing and has that mean ε, and the sunlight is AM1.5G. The sphere is far smaller than the wavelength, and a value for a range is a mean over photon energy. The dip is the lowest clear local minimum from 390 to 750 nm, and its place is only rough.", "r²SCAN puts the filled d bands of Ag too high, so any transitions from them begin too low, in a true metal by some tenths of an eV.", "The lowest plasmon is taken as the first energy at which ε₁ rises through zero with an ε₂ under 2, or under 5 if that zero is sharp. The strongest peak of energy loss can lie far higher. Over 8 eV ε₁ often grazes zero, so the plasmon can be many eV wide, and another zero could have counted. Its energy hasn't been tested against measurement."], "structure": {"cell": {"a": 7.719, "c": 3.957}, "sites": [["Y", "3f", 0.4024, 0, 0], ["Pd", "1a", 0, 0, 0], ["Ag", "2d", "1/3", "2/3", 0.5], ["In", "3g", 0.7454, 0, 0.5]], "relaxed_in": "r²SCAN", "starting_structure": "a calculated one from the Open Quantum Materials Database"}, "values": {"unscreened_plasma_energy_of_free_electrons_eV": 3.73, "least_unscreened_plasma_energy_over_polarisations_eV": 2.76, "polarisation_of_plasmon_and_onset": "along c", "lowest_plasmon_eV": 12.46, "interband_onset_eV": null, "reflectance_percent": {"450 nm": 42, "550 nm": 49, "633 nm": 51, "650 nm": 52}, "permittivity_at_633_nm": {"ε1": 0.52, "ε2": 15}, "dip_in_reflectance": {"wavelength_nm": 440, "reflectance_percent": 41}, "interband_ε2": {"0.5 eV": 25, "0.75 eV": 43, "1 eV": 28, "1.25 eV": 20, "1.5 eV": 23, "2 eV": 15, "3 eV": 15, "5 eV": 6.6}, "colour_CIELAB": {"L*": 76, "a*": -3, "b*": 5, "C*": 6}, "sunlight_absorbed_by_an_opaque_piece_percent": 45, "daylight_through_a_10_nm_film_percent": 27, "width_of_hyperbolic_range_eV": 0.0, "absorption_of_a_small_sphere_in_water_um2_per_um3": {"400 to 700 nm": 17, "700 to 1350 nm": 5.9}, "mean_interband_ε2_from_800_to_2500_nm": 29}, "ground_state": {"method": "r²SCAN", "program": "dft", "energy_above_hull_meV_per_atom": 2, "magnetic_order": "none"}, "notes_on_the_results": {"notes": ["The free electrons' plasma energy is 3.73 eV (2.8 across c and 5.2 along c). The plasmon is given for light polarised along c, where the crystal conducts best. That polarisation's ε₁ first rises through zero at 1.41 eV, but with an ε₂ of 16 that is too damped to count as a plasmon. The lowest zero that is sharp, or has little loss, is the plasmon at 12.46 eV.", "Up to 8 eV, the mean ε₂ of the transitions between bands has local peaks of 44 at 0.7 eV, 16 at 3.1 eV and 4.9 at 6.6 eV. For light polarised along c, the ε₂ of the transitions between bands is already over 1 at 0.3 eV, the lowest energy that is looked at, so no onset is given. A clear window, in which it stays under 1 just above the plasmon, is looked for only where the plasmon lies under 5 eV.", "At 633 nm, by axis, ε is 3.2 + 17i across c and −4.9 + 11i along c. Depending on the polarisation, it reflects 48% across c and 55% along c, a contrast of 7 points.", "Between 0.5 and 5 eV, a small sphere of it in water absorbs with its most prominent peak at 2.71 eV, where its cross-section for each volume is 24 μm² per μm³ and ε is −1.2 + 11i for the polarisation that absorbs most. By 5 eV that cross-section has risen further, to 80. The sphere's plasmon needs ε₁ near −3.5 and a small ε₂.", "From 2.28 eV to 2.75 eV, ε₁ is negative for one polarisation and positive for another, and that is the widest of several such stretches. But to count as hyperbolic it has to be larger in size than ε₂ in both, and no such range is 0.05 eV wide. Within that stretch it comes nearest at 2.67 eV, where ε is −2.4 + 11i across c and 2.3 + 11i along c."]}, "run_times": {"this_property": ["r²SCAN single point with independent-particle optics (9 atoms, 396 k-points, 144 bands, k·p interpolation between the k-points): 2.0 min on 4 vCPUs (AMD EPYC)."]}}